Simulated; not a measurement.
{"formula": "Bi3IrO7", "space_group": "Cmcm", "property": "Raman spectrum", "method": {"name": "harmonic modes at Γ, from force constants by displacements in r²SCAN", "program": "The DFT code, with our own scripts for the modes and their symmetries", "known_error": "In our tests on 8 metals, half of 23 measured Raman lines were met within 2.1%, but three were 13 to 15% off; none of those crystals had an imaginary mode at Γ."}, "notes": ["Only a few kinds of bond are examined in naming a mode's motion, so it may also stretch others.", "The lines' areas aren't calculated.", "Scattering by magnons is left out.", "The k-points can move a metal's low modes far: in our tests a denser mesh raised one by half in one metal, and made a large imaginary one real in another.", "Wavevectors q are in the reciprocal axes of the conventional cell. After ≡ comes the shortest equivalent one.", "The vibrations are calculated without spin–orbit coupling, which can shift them with such heavy atoms.", "The remaining notes are on the crystal's structure and ground state.", "Without a U, r²SCAN can turn an insulating oxide or halide with moments into a metal.", "r²SCAN can give a metal moments that are too large, or that the real one lacks, and can choose the wrong order."], "caution": "Some of these results are doubtful; see the notes after them.", "values": {"lines_allowed_by_symmetry": 27, "strongest_line_cm-1": null, "strongest_line_percent_of_area": null, "strongest_line_efficiency_1e-9_per_cm_per_sr": null, "total_efficiency_1e-9_per_cm_per_sr": null, "lines": [{"frequency_cm-1": 63, "symmetry": "B1g", "kinetic_energy_and_motion": "Bi 99%"}, {"frequency_cm-1": 86, "symmetry": "Ag", "kinetic_energy_and_motion": "Bi 99%"}, {"frequency_cm-1": 87, "symmetry": "B1g", "kinetic_energy_and_motion": "Bi 95%"}, {"frequency_cm-1": 99, "symmetry": "B2g", "kinetic_energy_and_motion": "O 96%"}, {"frequency_cm-1": 136, "symmetry": "B2g", "kinetic_energy_and_motion": "Bi 95%"}, {"frequency_cm-1": 137, "symmetry": "B3g", "kinetic_energy_and_motion": "Bi 99%"}, {"frequency_cm-1": 151, "symmetry": "Ag", "kinetic_energy_and_motion": "Bi 93%"}, {"frequency_cm-1": 152, "symmetry": "B1g", "kinetic_energy_and_motion": "O 96%"}, {"frequency_cm-1": 246, "symmetry": "B1g", "kinetic_energy_and_motion": "O 100%"}, {"frequency_cm-1": 251, "symmetry": "Ag", "kinetic_energy_and_motion": "O 94%"}, {"frequency_cm-1": 280, "symmetry": "B1g", "kinetic_energy_and_motion": "O 98%"}, {"frequency_cm-1": 285, "symmetry": "B3g", "kinetic_energy_and_motion": "O 100%"}, {"frequency_cm-1": 291, "symmetry": "Ag", "kinetic_energy_and_motion": "O 99%"}, {"frequency_cm-1": 323, "symmetry": "B3g", "kinetic_energy_and_motion": "O 100%"}, {"frequency_cm-1": 330, "symmetry": "Ag", "kinetic_energy_and_motion": "O 100%"}, {"frequency_cm-1": 333, "symmetry": "B2g", "kinetic_energy_and_motion": "O 99%"}, {"frequency_cm-1": 334, "symmetry": "Ag", "kinetic_energy_and_motion": "O 100%"}, {"frequency_cm-1": 349, "symmetry": "B3g", "kinetic_energy_and_motion": "O 100%"}, {"frequency_cm-1": 354, "symmetry": "B1g", "kinetic_energy_and_motion": "O 100%"}, {"frequency_cm-1": 395, "symmetry": "B3g", "kinetic_energy_and_motion": "O 99%"}, {"frequency_cm-1": 434, "symmetry": "B1g", "kinetic_energy_and_motion": "O 100%"}, {"frequency_cm-1": 461, "symmetry": "Ag", "kinetic_energy_and_motion": "O 100%"}, {"frequency_cm-1": 521, "symmetry": "B2g", "kinetic_energy_and_motion": "O 100%; stretches Ir–O"}, {"frequency_cm-1": 557, "symmetry": "B3g", "kinetic_energy_and_motion": "O 100%; stretches Ir–O"}, {"frequency_cm-1": 599, "symmetry": "B1g", "kinetic_energy_and_motion": "O 100%; stretches Ir–O"}, {"frequency_cm-1": 603, "symmetry": "Ag", "kinetic_energy_and_motion": "O 100%; stretches Ir–O"}, {"frequency_cm-1": 678, "symmetry": "B3g", "kinetic_energy_and_motion": "O 100%; stretches Ir–O"}], "optical_modes_by_where_symmetry_allows_them": {"Raman": "8Ag + 8B1g + 4B2g + 7B3g", "infrared": "10B1u + 11B2u + 9B3u", "neither Raman nor infrared": "6Au"}}, "structure": {"cell": {"a": 7.701, "b": 10.678, "c": 7.5}, "sites": [["Bi", "4a", 0, 0, 0], ["Bi", "8g", 0.2352, 0.2634, 0.25], ["Ir", "4b", 0, 0.5, 0], ["O", "4c", 0, 0.137, 0.25], ["O", "4c", 0, 0.4407, 0.25], ["O", "4c", 0, 0.8629, 0.25], ["O", "16h", 0.1918, 0.3781, 0.5308]], "relaxed_in": "r²SCAN", "starting_structure": "a calculated one from the Alexandria database"}, "ground_state": {"method": "r²SCAN", "program": "dft", "energy_above_hull_meV_per_atom": 32, "magnetic_order": "ferromagnetic", "kind_of_order_is_decided_in_this_method": false}, "notes_on_the_results": {"notes": ["In r²SCAN the crystal has no gap, so any laser would be in resonance.", "An imaginary frequency means that in r²SCAN the crystal would distort along that vibration. Moving the atoms along the vibration at 96i cm⁻¹ would lower the space group to Cmc2_1.", "An imaginary mode, B1u at 96i cm⁻¹, isn't Raman-active, and so isn't among the lines.", "Its harmonic spectrum, by frozen waves, has a mode of 141i cm⁻¹ at the zone-boundary point q = (1, 0, 0) ≡ (0, 1, 0), so the crystal may distort at 0 K, and all of this is for the undistorted structure. r²SCAN can invent an imaginary mode in a magnetic metal: in our test it gave a stable ferromagnet (hcp Co) a large one, in two programs.", "The remaining notes are on the crystal's structure and ground state.", "The crystal lies 32 meV per atom above another structure of this formula, one built by analogy with a form of Bi₃SbO₇, in space group P-1.", "The magnetic order is undecided, since the lowest states are too close to rank with confidence.", "Spin–orbit coupling takes the ground state's largest spin moment from 0.29 to 0.20 μB."]}, "run_times": {"this_property": ["r²SCAN finite-difference Γ-point phonons with their ground state (22 atoms, 300 k-points, spin-polarised): 35 min on 16 vCPUs (AMD EPYC)."]}}